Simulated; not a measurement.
{"formula": "BiNiIrO6", "space_group": "P4_2nm", "property": "altermagnetism and spin splitting", "method": {"name": "r²SCAN+U (U = 2.4 eV on Ni)", "program": "dft", "known_error": "Its classing of a given order agreed with a second analysis for all 137 antiferromagnets in our tests, so it is as sure as the calculated order and structure."}, "notes": ["In the calculated order, spins are parallel out to 3.22 Å, and opposed in half of the Ir–Ni pairs at 3.66 Å and in all of the Ir–Ir pairs at 4.68 Å. The real crystal's pattern can be another.", "The values leave out spin–orbit coupling.", "The remaining notes are on the crystal's structure and ground state.", "The magnetic orders were compared without spin–orbit coupling, which is strong on Ir, and can change which is lowest.", "r²SCAN+U can choose the wrong magnetic order, or give one to a crystal that really has none."], "caution": "The crystal's structure or ground state is in some doubt; see the notes after the results.", "values": {"is_altermagnet": false, "largest_spin_moment_within_a_sphere_μB": 1.68, "best_other_order_less_best_altermagnet_meV_per_magnetic_atom": -29}, "structure": {"cell": {"a": 4.68, "c": 9.576}, "sites": [["Bi", "2a", 0, 0, 0], ["Ni", "2a", 0, 0, 0.3307], ["Ir", "2a", 0, 0, 0.6668], ["O", "4c", 0.18, 0.18, 0.503], ["O", "4c", 0.1938, 0.1938, 0.8176], ["O", "4c", 0.2079, 0.2079, 0.171]], "relaxed_in": "r²SCAN+U (U = 2.4 eV on Ni)", "starting_structure": "a calculated one from the Alexandria database"}, "ground_state": {"method": "r²SCAN+U", "program": "dft", "energy_above_hull_meV_per_atom": 9, "magnetic_order": "antiferromagnetic"}, "notes_on_the_results": {"notes": ["It isn't an altermagnet, since a translation takes one spin's atoms to the other's, which makes the two spins' bands the same at every k-point. Of the orders that were searched, the best altermagnet lies 29 meV per Ni or Ir atom higher. That compares the best order of each sort on the structure and k-points of the search's rougher runs, and so leaves out what each gains by relaxing.", "The remaining notes are on the crystal's structure and ground state.", "The ground state's band edges weren't searched for again with spin–orbit coupling, so its gap with that may be too wide.", "The crystal has moments on Ir, which has no U, and in our tests on such compounds the gap in r²SCAN+U was typically a third of HSE06's."]}}